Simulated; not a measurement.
{"formula": "LaNiN", "space_group": "P4_2/mmc", "property": "band gap", "method": {"name": "HSE06, without phonons or spin–orbit coupling", "program": "dft", "known_error": "In our tests HSE06 closed several narrow gaps, of up to 0.3 eV, and an optical one of 0.75 eV. A zero can also be false where the real crystal has a lower symmetry."}, "notes": ["The calculation keeps the crystal's symmetry, so it could miss a gap that needs orbitals or charges to order, or atoms to pair."], "structure": {"cell": {"a": 3.69, "c": 7.244}, "sites": [["La", "2e", 0, 0, 0.25], ["Ni", "2b", 0.5, 0.5, 0], ["N", "2c", 0, 0.5, 0]], "relaxed_in": "r²SCAN", "starting_structure": "a calculated one, made by putting other elements into a structure from the Materials Project or the Crystallography Open Database and relaxing it with the learned potential PET-OMat"}, "values": {"band_gap_eV": 0.0}, "ground_state": {"method": "r²SCAN", "program": "dft", "energy_above_hull_meV_per_atom": 89, "band_gap_eV": 0.0, "magnetic_order": "none"}, "notes_on_the_results": {"notes": ["The bands touch, cross or nearly do, so any gap is under 0.05 eV.", "The band edges aren't followed once the gap has closed, so how far the bands overlap or have crossed is unknown."]}, "run_times": {"this_property": ["HSE06 single point with band energies (6 atoms, 144 k-points, bands at 9 k-points): 7 s on 16 vCPUs (Intel Xeon 6975P-C).", "HSE06 single point (6 atoms, 144 k-points): 13 s on 16 vCPUs (AMD EPYC).", "Together these used 5.3 vCPU-minutes."]}}